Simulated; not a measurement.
{"formula": "KMnF3", "space_group": "Pnma", "property": "effective masses", "method": {"name": "r²SCAN+U without spin–orbit coupling or phonons, as the bare bands' conductivity masses, averaged over each edge's carriers at 300 K", "program": "The DFT code and BoltzTraP2 26.3.1"}, "notes": ["A carrier's mass is the harmonic mean over directions.", "The distance to the next band is the least at one k-point, among the states within 0.1 eV of the edge.", "The moments are held in their order, which a real crystal may have lost at 300 K. Another order, even of nearly the same energy, can halve or double a heavy mass.", "These masses can depend strongly on the U, and with the same U two codes differed by a quarter in one of our tests. Real carriers in such a crystal may hop as small polarons, which are left out.", "Coordinates of k are in the reciprocal axes of the conventional cell.", "The remaining notes are on the crystal's structure and ground state.", "In our tests on five chlorides and bromides, the gap in r²SCAN with a U was up to 1.5 eV too narrow. We have tested no fluoride, whose gap may be several eV too narrow.", "r²SCAN+U can choose the wrong magnetic order, or give one to a crystal that really has none."], "caution": "Some of these results are doubtful; see the notes after them.", "structure": {"cell": {"a": 5.898, "b": 8.363, "c": 5.916}, "sites": [["K", "4c", 0.0125, 0.25, 0.4984], ["Mn", "4a", 0, 0, 0], ["F", "4c", 0.4958, 0.25, 0.5393], ["F", "8d", 0.2271, 0.5201, 0.7272]], "relaxed_in": "r²SCAN+U (U = 1.7 eV on Mn)", "starting_structure": "a calculated one from the Materials Project"}, "values": {"electron_mass_mₑ": 0.53, "electron_density_of_states_mass_mₑ": 0.52, "effective_density_of_conduction_states_at_300_K_per_cm3": 9.5e+18, "conduction_bottom_at": "Γ", "distance_to_the_next_conduction_band_of_its_spin_eV": 1.45, "hole_mass_mₑ": 12, "hole_masses_by_direction_mₑ": {"along a": 12, "along c": 12, "along b": 12}, "hole_density_of_states_mass_mₑ": 30, "effective_density_of_valence_states_at_300_K_per_cm3": 4.1e+21, "valence_top_at": "zone-boundary point k = (0, 0.5, 0.5)", "distance_to_the_next_valence_band_of_its_spin_eV": 0.0}, "ground_state": {"method": "r²SCAN+U", "program": "dft", "energy_above_hull_meV_per_atom": 0, "magnetic_order": "antiferromagnetic"}, "notes_on_the_results": {"notes": ["Two bands of one spin meet at the valence top, to within 5 meV.", "The remaining notes are on the crystal's structure and ground state.", "The crystal's relaxation began in space group P2_1/m with 20 atoms in the primitive cell, and ended within 0.03 Å of the higher symmetry of space group Pnma."], "on_the_method": {"known_error": "We have no test on magnets or on bands as narrow as its holes', whose masses depend strongly on the functional and the U, and whose real carriers often hop as small polarons."}}, "run_times": {"this_property": ["r²SCAN+U single point with band energies, 5 runs (20 atoms, 150 k-points, spin-polarised): from 38 s (bands at 306 k-points) to 56 s (bands at 98 k-points) on 16 vCPUs, summing to 4.0 min.", "BoltzTraP2, band interpolation and Boltzmann transport (20 atoms, 10 bands, 636 irreducible k-points): 8 s on 4 vCPUs (Intel Xeon).", "Together these used 65 vCPU-minutes."]}}